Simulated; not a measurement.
{"formula": "SiO2", "space_group": "C2/c", "property": "band gap", "method": {"name": "HSE06, without phonons or spin–orbit coupling, but for the values that name the coupling", "program": "dft"}, "notes": ["Coordinates of k are in the reciprocal axes of the conventional cell.", "The remaining notes are on the crystal's structure and ground state.", "A crystal with this formula and space group has been made, but this one began from another, predicted structure, and needn't have the same arrangement of atoms."], "caution": "The crystal's structure or ground state is in some doubt; see the notes after the results.", "structure": {"cell": {"a": 10.801, "b": 8.565, "c": 5.103, "beta": 114.14}, "sites": [["Si", "8f", 0.1574, 0.1004, 0.866], ["O", "4c", 0.25, 0.25, 0], ["O", "4e", 0, 0.8485, 0.25], ["O", "8f", 0.19, 0.0354, 0.6045]], "relaxed_in": "r²SCAN", "starting_structure": "a calculated one from the Open Quantum Materials Database"}, "values": {"band_gap_eV": 7.43, "gap_type": "indirect", "valence_top_at": "zone-boundary point k = (0.5, 0.5, −0.5)", "conduction_bottom_at": "Γ", "least_direct_gap_eV": 7.48, "least_direct_gap_at": "Γ", "band_gap_with_spin_orbit_eV": 7.43}, "measured": ["Measured on SiO2 (amorphous): band gap 8.9 eV (approximate).", "Measured on SiO2 (phase not stated): band gap 9.0 eV (300 K).", "Measured on SiO2 (P42/mnm): optical gap 8.75 eV (single crystal, 290 K, optical absorption threshold)."], "ground_state": {"method": "r²SCAN", "program": "dft", "energy_above_hull_meV_per_atom": 19, "band_gap_eV": 6.43, "magnetic_order": "none"}, "notes_on_the_results": {"notes": ["Spin–orbit coupling doesn't change the gap in r²SCAN on this structure, and so is taken not to change HSE06's.", "The remaining notes are on the crystal's structure and ground state.", "The crystal's relaxation moved far from the starting structure.", "The crystal lies 19 meV per atom above another structure of this formula, a measured one (COD 9005017) in space group P3_221."], "on_the_method": {"known_error": "In our tests on 19 crystals other than halides to which it gave over 6 eV, HSE06 missed the measured gap, mostly an edge of absorption, by 0.65 eV on average, and was usually too narrow."}}, "run_times": {"this_property": ["HSE06 single point with band energies (12 atoms, 30 k-points, bands at 4 k-points): 9 s on 16 vCPUs (Intel Xeon).", "r²SCAN+SOC single point with band energies (12 atoms, 45 k-points, with a search for the band edges over many further k-points): 6 s on 16 vCPUs (Intel Xeon).", "Together these used 4.0 vCPU-minutes.", "Of these, the runs added for a study of the band edges with spin–orbit coupling (methods run: r²SCAN+SOC) used 96 vCPU-seconds.", "A calculation may also rest on runs that weren't added for it."]}}